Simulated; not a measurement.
{"formula": "Li2MnPtO6", "space_group": "C2", "property": "plasma frequency and Fermi velocity", "method": {"name": "r²SCAN", "program": "The DFT code and BoltzTraP2 26.3.1", "known_error": "In our tests on 28 metals, its plasma frequencies missed the measured ones by 13% in the median and were mostly too high, most of all in the magnets Fe and FeSn, at 1.7 and 2.6 times the measured."}, "notes": ["BoltzTraP2 interpolated the bands from 1567 irreducible k-points. The sums over the Fermi surface are at 300 K, without spin–orbit coupling. The plasma frequency is Drude's, unscreened. All electrons are taken to have one mean free path λ, which isn't calculated. Correlations that make electrons heavier are left out.", "These are the figures of the magnetic order that is given, and can change much with that order.", "The remaining notes are on the crystal's structure and ground state.", "Without a U, r²SCAN can turn an insulating oxide or halide with moments into a metal.", "The magnetic orders were compared without spin–orbit coupling, which is strong on Pt, and can change which is lowest.", "r²SCAN can give a metal moments that are too large, or that the real one lacks, and can choose the wrong order."], "caution": "Some of these results are doubtful; see the notes after them.", "structure": {"cell": {"a": 4.911, "b": 8.944, "c": 4.934, "beta": 105.91}, "sites": [["Li", "2a", 0, 0, 0], ["Li", "2a", 0, 0.3009, 0], ["Mn", "2b", 0, 0.4861, 0.5], ["Pt", "2b", 0, 0.8096, 0.5], ["O", "4c", 0.2021, 0.643, 0.7221], ["O", "4c", 0.2399, 0.345, 0.729], ["O", "4c", 0.2443, 0.4577, 0.273]], "relaxed_in": "r²SCAN", "starting_structure": "a calculated one from the Open Quantum Materials Database"}, "values": {"plasma_frequency_eV": 0.67, "rms_fermi_velocity_1e5_m_per_s": 0.95, "resistivity_times_mean_free_path_1e-16_ohm_m2": 108, "lowest_plasma_frequency_eV": 0.52, "highest_plasma_frequency_eV": 0.85, "resistivity_times_mean_free_path_along_best_axis_1e-16_ohm_m2": 68.3, "resistivity_times_mean_free_path_along_worst_axis_1e-16_ohm_m2": 179, "spin_polarisation_of_current_percent": 100}, "ground_state": {"method": "r²SCAN", "program": "dft", "energy_above_hull_meV_per_atom": 160, "magnetic_order": "ferrimagnetic"}, "notes_on_the_results": {"notes": ["The plasma frequency is 0.85 eV at 7° from the normal to the bc plane, 0.60 at 7° from c and 0.52 along b, with a root mean square of 0.67.", "The resistivity times λ is 68.3 × 10⁻¹⁶ Ω m² at 8° from the normal to the bc plane, 133 at 8° from c and 179 along b, with a harmonic mean of 108.", "The mean plasma frequency is 0.67 eV for the majority spin and 0.01 eV for the minority spin, which add in squares. In these sums the two spins have 0.20 and 0.00 states per eV and atom. With one relaxation time, the current's spin polarisation is 100%, in favour of the majority spin.", "In this method it has few carriers, whose number rests on a slight overlap of the bands, so these figures are only rough.", "The remaining notes are on the crystal's structure and ground state.", "Spin–orbit coupling takes the ground state's density of states at the Fermi level from 0.22 to 0.38 per eV per atom."]}, "run_times": {"this_property": ["r²SCAN single point with band energies, 6 runs (10 atoms, 10×10×10 k-mesh, spin-polarised): from 46 s (bands at 589 k-points) to 61 s (bands at 784 k-points) on 16 vCPUs (Intel Xeon), summing to 5.5 min.", "BoltzTraP2, band interpolation and Boltzmann transport, 3 runs (10 atoms, 6 bands): from 4 s (222 irreducible k-points) to 11 s (1,567 irreducible k-points) on 4 vCPUs (AMD EPYC), summing to 19 s.", "Together these used 89 vCPU-minutes."]}}